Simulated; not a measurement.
{"formula": "Y3Co4Ge4", "space_group": "Immm", "property": "orbital make-up of the electronic states", "method": {"name": "r²SCAN, with Löwdin's projections of the states", "program": "our DFT code", "known_error": "In our tests on 61 crystals, our DFT code and VASP agreed within 0.05 eV on a centre and 1 point on a share nine times in ten, but another choice of orbitals often changes a share by 10 to 60% of itself, and typically moves a centre by 0.1 eV, or by 0.3 for an early metal's d and 0.7 for a metal's p."}, "notes": ["Our DFT code projects the states on free atoms' orbitals, made orthogonal by Löwdin's method, and our own script averages over energy, so counts and shares are approximate.", "A shell's centre is the mean energy of the middle 80% of its filled states, over all its element's atoms, and its marks are the means around their 10% and 90% points. Its count includes its share of the bonds, so a formally empty shell has one too.", "Energies are from the Fermi level, and states are counted down to −12 eV, or −17 for Y 4d, Ge 4s and Ge 4p. A shell may have gaps between its marks, so its centre is a mean and needn't be a level. Weight in a distant band can pull a mark far out, and the centre too.", "Densities of states are of both spins, and are converged to about 5%, except beside narrow peaks and in dips. Those at the Fermi level are averaged over about 0.1 eV, so beside a steep edge they take in its tail.", "The rest of the states lies in shells that aren't named, such as most elements' outer s, or in no orbital, as between the atoms. Most metals' empty p shells aren't projected on, so their neighbours' counts and shares take in part of that weight.", "The d shell of Y is wide enough to take in part of the neighbours' states, so its weight in the filled states and at the Fermi level can be too high.", "The remaining notes are on the crystal's structure and ground state.", "r²SCAN puts the magnetic metals Cr, Fe and Co too low in energy beside many of their compounds, so one that has been made can seem unstable, most of all where that element is among its competing phases.", "r²SCAN can give a metal moments that are too large, or that the real one lacks, and can choose the wrong order."], "caution": "The crystal's structure or ground state is in some doubt; see the notes after the results.", "values": {"filled_shells": {"Y 4d": {"electrons_per_atom": 2.2, "centre_eV": -2.63, "lower_mark_eV": -7.9, "upper_mark_eV": -0.5}, "Co 3d": {"electrons_per_atom": 7.8, "centre_eV": -2.27, "lower_mark_eV": -3.9, "upper_mark_eV": -0.8}, "Ge 4s": {"electrons_per_atom": 1.4, "centre_eV": -9.06, "lower_mark_eV": -10.3, "upper_mark_eV": -5.4}, "Ge 4p": {"electrons_per_atom": 3.2, "centre_eV": -3.01, "lower_mark_eV": -5.3, "upper_mark_eV": -0.9}}, "states_at_the_fermi_level_per_eV_per_atom": 0.28, "mean_states_per_eV_per_atom_in_ranges_from_the_fermi_level": {"−1.5 to 0 eV": 0.91, "−0.3 to 0 eV": 0.45, "0 to 0.3 eV": 0.35, "0 to 1.5 eV": 0.55}, "shares_at_the_fermi_level_percent": {"Co 3d": 50, "Y 4d": 22, "Ge 4p": 20, "Ge 4s": 1, "the rest": 7}, "states_at_the_fermi_level_per_eV_per_atom_of_its_element": {"Y 4d": 0.23, "Co 3d": 0.39, "Ge 4s": 0.009, "Ge 4p": 0.16}}, "structure": {"cell": {"a": 4.149, "b": 6.665, "c": 13.596}, "sites": [["Y", "2a", 0, 0, 0], ["Y", "4j", 0.5, 0, 0.372], ["Co", "8l", 0, 0.3213, 0.326], ["Ge", "4h", 0, 0.1922, 0.5], ["Ge", "4i", 0, 0, 0.2209]], "relaxed_in": "r²SCAN", "starting_structure": "a calculated one from the Alexandria database"}, "ground_state": {"method": "r²SCAN", "program": "our DFT code", "energy_above_hull_meV_per_atom": 27, "magnetic_order": "antiferromagnetic"}, "notes_on_the_results": {"notes": ["Within 1.5 eV of the Fermi level the density of states, per eV and atom and averaged over about 0.1 eV, is highest (1.44) at −1.30 eV. Within 1.5 eV of the Fermi level it is lowest (0.28) at the Fermi level.", "The remaining notes are on the crystal's structure and ground state.", "In its magnetic order, a distortion shifts atoms by up to 0.01 Å, which is averaged out in the structure that is given."]}, "run_times": {"this_property": ["Our DFT code, r²SCAN single point with density of states (22 atoms, 180 k-points, 1,210-point k-mesh for the density of states, spin-polarised): 11 min on 16 vCPUs (Intel Xeon)."]}}